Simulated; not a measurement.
{"material": "amorphous SiO₂ on 4H-SiC", "family": "amorphous insulators on GaN and silicon carbide", "design": {"channel": "4H-SiC", "host": "Si", "guest": null, "share": 0.5, "nitrogen": 0}, "what": "one cell of amorphous SiO₂", "formula": "O78Si39", "method": "Quenched from the melt with the learned potential PET-MAD, which also gave the vibrations, and relaxed with its cell in r²SCAN (our DFT code). The gap with vibrations is from one snapshot, so its difference from the gap at rest is noisy. A gap is at Γ. It passes over one filled level for every 20 anions, and up to as many empty ones that are spread over fewer than ten atoms. The optical permittivity is from r²SCAN in VASP.", "check_against_measurements": {"summary": "Barriers for holes were compared with 18 photoemission values from three groups, mostly of simple oxides on GaN. A change of insulator within one group's values was 0.63 eV off, against 1.03 eV for predicting no change, but among the metal oxides alone it was hardly better than predicting no change. Barriers for electrons failed the same check (1.6 eV off, no better than no change), and oxynitrides, the interface's own dipole and the other properties are unchecked.", "properties": {"barrier for holes": {"bar": "missed, with an error in a change of 0.63 eV, where 0.5 was allowed and predicting no change gives 1.03", "least_change_taken_as_resolved": "0.65 eV"}}, "failed": {"barrier for electrons": "an error in a change of 1.63 eV, against a bar of 0.50 and 1.60 for predicting no change"}}, "caveats": ["The hybrid's gaps of these glasses can miss those of real films by about 2 eV either way. Silica's is 9.9 eV against a measured 8.9 (Afanas'ev and Stesmans, 2000), and MgO's barriers on GaN are 2.3 eV for holes and 0.1 for electrons, against a measured 1.2 and 2.8 (Supardan and colleagues, 2019)."], "caution": "Some of these results are doubtful; see the notes after them.", "quench_ps": 13.8, "partly_crystallised": false, "density_g_cm3": 2.283, "optical_permittivity_zz": 2.16, "gap_ev": {"r2scan": 5.414, "hse06": 6.527, "dielectric_dependent_pbe0": 9.574, "dielectric_dependent_pbe0_with_vibrations": 9.068}, "cations": {"Si": {"anions_around": 4.026, "median_bond_angstrom": 1.619}}, "largest_force_left_ev_angstrom": 0.049, "structure_from_learned_potential": {"lattice_angstrom": [[11.924, 0.0, 0.0], [0.0, 11.924, 0.0], [0.0, 0.0, 11.924]], "sites_fractional": [["O", 0.0651, 0.4794, 0.6776], ["Si", 0.1908, 0.5029, 0.9724], ["O", 0.6596, 0.6935, 0.0839], ["O", 0.7727, 0.8112, 0.3896], ["Si", 0.3972, 0.776, 0.7937], ["O", 0.8899, 0.633, 0.0746], ["Si", 0.1232, 0.7746, 0.5384], ["O", 0.7664, 0.324, 0.2549], ["Si", 0.6358, 0.3604, 0.2337], ["O", 0.3654, 0.2444, 0.9108], ["O", 0.4196, 0.6504, 0.8334], ["Si", 0.7676, 0.9558, 0.1347], ["O", 0.2395, 0.9427, 0.0728], ["Si", 0.0061, 0.6127, 0.3903], ["O", 0.0534, 0.873, 0.5957], ["O", 0.8805, 0.6188, 0.4408], ["Si", 0.984, 0.5513, 0.1327], ["Si", 0.3551, 0.853, 0.58], ["O", 0.4467, 0.8979, 0.4976], ["Si", 0.3821, 0.4597, 0.4923], ["O", 0.1023, 0.5496, 0.065], ["O", 0.5226, 0.8451, 0.192], ["O", 0.6565, 0.6273, 0.4392], ["O", 0.8983, 0.0185, 0.8299], ["O", 0.8241, 0.2141, 0.5074], ["Si", 0.8438, 0.7488, 0.8123], ["O", 0.4456, 0.6885, 0.0564], ["O", 0.2897, 0.154, 0.6921], ["Si", 0.0628, 0.5955, 0.7528], ["O", 0.8139, 0.8477, 0.7202], ["O", 0.5052, 0.0985, 0.824], ["Si", 0.7141, 0.1849, 0.5851], ["O", 0.3534, 0.1891, 0.3169], ["O", 0.4122, 0.0972, 0.5149], ["O", 0.7752, 0.6367, 0.2562], ["O", 0.4606, 0.0672, 0.1756], ["O", 0.6094, 0.139, 0.5179], ["Si", 0.6854, 0.3493, 0.9959], ["Si", 0.5556, 0.5713, 0.3667], ["O", 0.1496, 0.2668, 0.2942], ["O", 0.4957, 0.3162, 0.7615], ["O", 0.6168, 0.5001, 0.722], ["Si", 0.2645, 0.2762, 0.3683], ["Si", 0.0864, 0.0053, 0.6146], ["O", 0.1853, 0.1582, 0.0248], ["Si", 0.9251, 0.955, 0.9466], ["Si", 0.5302, 0.0174, 0.5166], ["O", 0.7415, 0.6564, 0.8339], ["O", 0.2728, 0.4926, 0.5713], ["O", 0.3805, 0.7476, 0.6621], ["O", 0.2957, 0.0308, 0.883], ["O", 0.1908, 0.0379, 0.5325], ["Si", 0.7903, 0.9841, 0.7548], ["O", 0.0518, 0.9794, 0.9863], ["O", 0.2479, 0.8075, 0.5085], ["Si", 0.141, 0.0378, 0.0711], ["Si", 0.4364, 0.5993, 0.9554], ["O", 0.9563, 0.2236, 0.1849], ["O", 0.5505, 0.2555, 0.234], ["O", 0.7333, 0.4377, 0.9024], ["O", 0.952, 0.6671, 0.7728], ["Si", 0.7426, 0.9444, 0.384], ["Si", 0.1431, 0.5221, 0.5735], ["O", 0.8123, 0.8278, 0.146], ["Si", 0.4326, 0.1953, 0.2081], ["Si", 0.0521, 0.1729, 0.2652], ["O", 0.1001, 0.0635, 0.1985], ["O", 0.3215, 0.9407, 0.682], ["O", 0.4981, 0.8635, 0.8128], ["O", 0.5264, 0.6408, 0.256], ["O", 0.769, 0.0006, 0.2617], ["O", 0.5947, 0.4468, 0.3288], ["O", 0.443, 0.5696, 0.4423], ["O", 0.1274, 0.6596, 0.6306], ["Si", 0.3193, 0.9247, 0.9646], ["Si", 0.5689, 0.3813, 0.6693], ["O", 0.0145, 0.5958, 0.258], ["O", 0.7642, 0.0889, 0.6726], ["O", 0.6457, 0.9812, 0.082], ["O", 0.6153, 0.964, 0.417], ["O", 0.9292, 0.4297, 0.1404], ["Si", 0.7853, 0.6972, 0.1353], ["O", 0.1427, 0.5672, 0.8573], ["Si", 0.9087, 0.1119, 0.4818], ["Si", 0.4906, 0.2278, 0.8625], ["O", 0.2988, 0.8164, 0.8837], ["Si", 0.5178, 0.9597, 0.1184], ["O", 0.0664, 0.729, 0.426], ["Si", 0.5401, 0.7179, 0.1478], ["O", 0.6815, 0.9723, 0.8352], ["O", 0.3557, 0.2665, 0.1194], ["O", 0.9946, 0.1359, 0.3808], ["O", 0.9832, 0.0862, 0.5925], ["Si", 0.6628, 0.5404, 0.845], ["O", 0.3266, 0.3975, 0.3829], ["O", 0.8534, 0.0107, 0.0474], ["Si", 0.8613, 0.3136, 0.1564], ["O", 0.193, 0.367, 0.9805], ["O", 0.1259, 0.0166, 0.7439], ["O", 0.7952, 0.2815, 0.0415], ["O", 0.4787, 0.3995, 0.5666], ["Si", 0.2911, 0.1314, 0.5562], ["O", 0.8368, 0.9992, 0.4637], ["O", 0.6347, 0.4129, 0.1072], ["Si", 0.5581, 0.9808, 0.7794], ["O", 0.5909, 0.2628, 0.9494], ["O", 0.6776, 0.3051, 0.6402], ["Si", 0.7698, 0.6776, 0.3856], ["O", 0.4457, 0.9321, 0.0085], ["O", 0.3226, 0.5313, 0.9863], ["O", 0.5571, 0.5404, 0.934], ["Si", 0.2746, 0.2591, 0.0092], ["O", 0.5652, 0.9805, 0.6463], ["O", 0.2411, 0.2432, 0.4977], ["Si", 0.2596, 0.0376, 0.7554], ["O", 0.0795, 0.5159, 0.4556], ["O", 0.8911, 0.8212, 0.9205]]}, "structure_after_r2scan": {"lattice_angstrom": [[11.748, 0.071, 0.008], [0.071, 11.777, -0.199], [0.008, -0.199, 12.32]], "sites_fractional": [["O", 0.0626, 0.4747, 0.6734], ["Si", 0.1871, 0.5044, 0.9678], ["O", 0.654, 0.6893, 0.0905], ["O", 0.7835, 0.8095, 0.3832], ["Si", 0.4007, 0.774, 0.7914], ["O", 0.8911, 0.6325, 0.0808], ["Si", 0.1194, 0.7699, 0.5411], ["O", 0.7676, 0.3313, 0.2452], ["Si", 0.6346, 0.365, 0.223], ["O", 0.369, 0.247, 0.9208], ["O", 0.4317, 0.6525, 0.8357], ["Si", 0.7663, 0.9577, 0.1416], ["O", 0.2445, 0.9442, 0.0643], ["Si", 0.0073, 0.6045, 0.3889], ["O", 0.0487, 0.8737, 0.5941], ["O", 0.8776, 0.609, 0.4327], ["Si", 0.9891, 0.552, 0.1342], ["Si", 0.3571, 0.8424, 0.5848], ["O", 0.451, 0.885, 0.5063], ["Si", 0.3845, 0.4629, 0.4971], ["O", 0.1053, 0.5582, 0.063], ["O", 0.5114, 0.8511, 0.1835], ["O", 0.6515, 0.6347, 0.4304], ["O", 0.8957, 0.0253, 0.8445], ["O", 0.823, 0.2163, 0.514], ["Si", 0.8427, 0.7512, 0.8196], ["O", 0.4391, 0.6852, 0.057], ["O", 0.2922, 0.1523, 0.6875], ["Si", 0.059, 0.5903, 0.7518], ["O", 0.8164, 0.8499, 0.7311], ["O", 0.4986, 0.1035, 0.812], ["Si", 0.7172, 0.1811, 0.5933], ["O", 0.3577, 0.1901, 0.3142], ["O", 0.416, 0.0894, 0.5123], ["O", 0.7725, 0.6322, 0.2534], ["O", 0.4494, 0.0731, 0.1601], ["O", 0.6151, 0.1298, 0.5257], ["Si", 0.6907, 0.3493, 0.9917], ["Si", 0.548, 0.5785, 0.3609], ["O", 0.149, 0.2669, 0.3024], ["O", 0.4858, 0.3245, 0.7646], ["O", 0.6202, 0.5004, 0.7301], ["Si", 0.2663, 0.2733, 0.3734], ["Si", 0.0871, 0.0062, 0.6111], ["O", 0.1869, 0.1608, 0.0302], ["Si", 0.923, 0.9595, 0.9548], ["Si", 0.5345, 0.0077, 0.5205], ["O", 0.74, 0.6596, 0.8426], ["O", 0.2723, 0.4955, 0.5735], ["O", 0.3822, 0.7379, 0.6649], ["O", 0.292, 0.0333, 0.8769], ["O", 0.1953, 0.0295, 0.5327], ["Si", 0.7926, 0.989, 0.7635], ["O", 0.0523, 0.9832, 0.9901], ["O", 0.2479, 0.7964, 0.5161], ["Si", 0.1437, 0.04, 0.0731], ["Si", 0.4371, 0.5993, 0.9526], ["O", 0.9577, 0.2217, 0.1869], ["O", 0.5519, 0.2567, 0.2245], ["O", 0.7413, 0.4388, 0.9049], ["O", 0.9489, 0.666, 0.7754], ["Si", 0.7459, 0.943, 0.3831], ["Si", 0.139, 0.5188, 0.5726], ["O", 0.8081, 0.8271, 0.1497], ["Si", 0.429, 0.2014, 0.2038], ["Si", 0.0525, 0.1726, 0.2673], ["O", 0.1061, 0.0629, 0.1992], ["O", 0.3227, 0.9357, 0.683], ["O", 0.5003, 0.865, 0.8069], ["O", 0.5127, 0.651, 0.2579], ["O", 0.7658, 0.0024, 0.2664], ["O", 0.5882, 0.454, 0.3149], ["O", 0.4408, 0.5716, 0.4428], ["O", 0.1194, 0.6573, 0.6308], ["Si", 0.3205, 0.9284, 0.9552], ["Si", 0.5659, 0.3835, 0.6764], ["O", 0.0202, 0.5897, 0.2597], ["O", 0.774, 0.0886, 0.6778], ["O", 0.6449, 0.9846, 0.0871], ["O", 0.6162, 0.9547, 0.4189], ["O", 0.9388, 0.427, 0.1342], ["Si", 0.7819, 0.6949, 0.1392], ["O", 0.1354, 0.5604, 0.8549], ["Si", 0.9104, 0.115, 0.4796], ["Si", 0.4897, 0.233, 0.8592], ["O", 0.2986, 0.8166, 0.8769], ["Si", 0.5129, 0.9625, 0.1098], ["O", 0.0642, 0.7224, 0.4307], ["Si", 0.5311, 0.7187, 0.1488], ["O", 0.6788, 0.9832, 0.8364], ["O", 0.3497, 0.2787, 0.1247], ["O", 0.9909, 0.1368, 0.3771], ["O", 0.9892, 0.0943, 0.5847], ["Si", 0.6659, 0.5401, 0.8503], ["O", 0.3286, 0.3949, 0.3927], ["O", 0.8542, 0.012, 0.0589], ["Si", 0.8655, 0.3142, 0.1515], ["O", 0.1881, 0.368, 0.981], ["O", 0.1239, 0.0213, 0.7372], ["O", 0.8007, 0.28, 0.0386], ["O", 0.4821, 0.4065, 0.5724], ["Si", 0.294, 0.1259, 0.5555], ["O", 0.8395, 0.0001, 0.4621], ["O", 0.6337, 0.4125, 0.1001], ["Si", 0.5578, 0.9831, 0.7743], ["O", 0.5984, 0.2632, 0.9372], ["O", 0.6738, 0.3002, 0.6516], ["Si", 0.7698, 0.675, 0.3795], ["O", 0.45, 0.9339, 0.9967], ["O", 0.321, 0.5309, 0.9718], ["O", 0.5589, 0.5358, 0.9365], ["Si", 0.2739, 0.2639, 0.0139], ["O", 0.5723, 0.9745, 0.6462], ["O", 0.2433, 0.2362, 0.4964], ["Si", 0.2598, 0.0387, 0.7517], ["O", 0.0786, 0.5082, 0.4563], ["O", 0.89, 0.8243, 0.9261]]}, "notes_on_the_results": {"known_limit": "Against 12 measured cases on GaN and SiC, ten of this method's conduction edges were within about 0.8 eV, as often high as low. MgO's was about 3 eV too low, and that of an oxide of Al and Ti 1.5 eV too high. So a change in the barrier for electrons between insulators was no better than predicting none. "}, "run_times": ["r²SCAN and HSE06 on the channel's crystal in our DFT code (8 atoms): 8 s on 16 vCPUs (Intel Xeon).", "melt, quench and vibrations of the glass with PET-MAD, 6 runs (117 atoms): 2,438 to 2,602 s each on 4 vCPUs (AMD EPYC).", "r²SCAN relaxation of the glass in our DFT code, 6 runs (117 atoms): 114 to 294 s each on 16 vCPUs (AMD EPYC, Intel Xeon).", "levels of the glass in our DFT code, once with HSE06 and twice with dielectric-dependent PBE0, 6 runs (117 atoms): 205 to 374 s each on 16 vCPUs (AMD EPYC, Intel Xeon).", "melt and quench of the insulator on the channel with PET-MAD, 10 runs (288 atoms): 740 to 2,058 s each on 16 vCPUs (AMD EPYC, Intel Xeon).", "r²SCAN relaxation of the stack in our DFT code, 10 runs (384 atoms): 130 to 495 s each on 16 vCPUs (AMD EPYC, Intel Xeon)."]}